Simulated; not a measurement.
{"formula": "MnC10O2N8H8", "space_group": "P-1", "property": "refractive index and optical absorption", "method": {"name": "r²SCAN+rVV10 by independent particles, moved to HSE06's gap, without excitons, local fields, phonons or spin–orbit coupling", "program": "dft", "known_error": "We have no test on magnets, and in our tests on 54 other crystals with direct gaps over 1.2 eV, it missed the refractive index measured below the gap by 3% on average."}, "notes": ["In a magnet one shift for all transitions is crude, and those within an ion's own shell, which colour many such crystals, are missing. Local fields would lower the index and the absorption most for light polarised perpendicular to its layers. In our tests on four layered semiconductors, that index less the one within the layers was 0.2 to 0.6 too high, so a large birefringence may be half the real one, and a small one many times too small or of the wrong sign.", "The onsets share the error of HSE06's gap. In our tests on eight chalcogenides of divalent manganese, HSE06 missed the measured gap by 0.3 eV on average, and was about 1 eV too narrow in the one oxide.", "The remaining notes are on the crystal's structure and ground state.", "Without a U, the gap in r²SCAN+rVV10 of a compound with moments on an open d shell can be several times too narrow.", "r²SCAN+rVV10 can choose the wrong magnetic order, or give one to a crystal that really has none."], "caution": "Some of these results are doubtful; see the notes after them.", "values": {"refractive_index_at_long_wavelengths": 1.89, "electronic_permittivity": 3.58, "refractive_index_at_589_nm": 2.09, "refractive_index_at_589_nm_by_polarisation": {"at 36° from a": 1.58, "at 39° from b": 1.82, "at 32° from c": 2.69}, "birefringence_at_long_wavelengths": 0.754, "birefringence_at_589_nm": 1.113, "abbe_number": null, "onset_of_direct_absorption_at_1_per_μm_eV": 2.59, "onset_above_band_gap_eV": 0.01, "onset_of_direct_absorption_at_10_per_μm_eV": 2.62, "direct_absorption_at_589_nm_per_μm": 0, "efficiency_of_an_ideal_solar_cell_0.5_μm_thick_by_direct_absorption_percent": 7.5}, "structure": {"cell": {"a": 6.227, "b": 7.045, "c": 7.578, "alpha": 70.08, "beta": 81.09, "gamma": 89.63}, "sites": [["Mn", "1a", 0, 0, 0], ["C", "2i", 0.136, 0.488, 0.3414], ["C", "2i", 0.1798, 0.3936, 0.522], ["C", "2i", 0.2569, 0.8792, 0.6408], ["C", "2i", 0.2786, 0.4841, 0.1678], ["C", "2i", 0.289, 0.915, 0.3266], ["O", "2i", 0.0968, 0.3122, 0.846], ["N", "2i", 0.0483, 0.4049, 0.6781], ["N", "2i", 0.1979, 0.9095, 0.7824], ["N", "2i", 0.2563, 0.977, 0.1695], ["N", "2i", 0.3382, 0.8319, 0.4947], ["H", "2i", 0.1881, 0.4283, 0.0813], ["H", "2i", 0.4136, 0.3879, 0.2064], ["H", "2i", 0.3234, 0.3082, 0.5487], ["H", "2i", 0.342, 0.6373, 0.081]], "relaxed_in": "r²SCAN+rVV10", "starting_structure": "a measured one from the Crystallography Open Database"}, "ground_state": {"method": "r²SCAN+rVV10", "program": "dft", "energy_above_hull_meV_per_atom": 371, "magnetic_order": "antiferromagnetic"}, "notes_on_the_results": {"notes": ["Every transition is moved up by 1.09 eV, which makes the least direct gap 2.59 eV, as in HSE06. That is also its band gap, to within 0.02 eV.", "The transition across r²SCAN+rVV10's least direct gap is weak: its Kane energy 2|p|²/m is 0.75 eV, as a mean over polarisations. No transition at that point up to 3.0 eV higher has a mean Kane energy of 1 eV. But absorption is strong just above that gap, so the transition across the least direct gap doesn't describe the edge.", "Some polarisation reaches 1 per μm at 2.59 eV, but from 3.16 to 3.78 eV none does, and only at 3.90 eV do they all. The first polarisation lies at 45° from c and the last at 45° from b, 69° apart. In between, the strongest absorption falls back to 0.00 per μm, at 3.20 eV.", "Up to 10 eV, the mean ε₂, smoothed, has 5 peaks, of which the lowest in energy and the most prominent are 5.8 at 2.7 eV, 1.7 at 4.5 eV, 3.7 at 6.7 eV and 3.2 at 7.7 eV.", "The mean index rises by 0.6443 from 656 to 486 nm, for an Abbe number of 1.7, which doesn't count, since the crystal absorbs at or near those wavelengths.", "Sunlight (AM1.5G) offers 5.3 mA/cm² above the band gap of 2.58 eV, of which a film 500 nm thick on a mirror, with no reflection at its front, absorbs 3.6. With only the radiative loss of a perfect absorber with that gap, a film's efficiency would be 7.5%.", "A weaker band lies below the main absorption, and the onset at 1 per μm may be either's.", "The remaining notes are on the crystal's structure and ground state.", "Its volume ends 7% smaller than in the measured structure from which it began. The calculation leaves out thermal and zero-point expansion."]}, "run_times": {"this_property": ["HSE06 single point with band energies (58 atoms, 18 k-points, bands at 8 k-points, spin-polarised): 97 s on 32 vCPUs (AMD EPYC).", "r²SCAN+rVV10 single point with independent-particle optics, 2 runs (58 atoms, 72 k-points, spin-polarised): 93 s (1 k-point for the optics, 86 empty bands) and 56 min (156 empty bands) on 16 vCPUs (AMD EPYC).", "Together these used 16 vCPU-hours."]}}